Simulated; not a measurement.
{"formula": "CsCeHgTe3", "space_group": "Cmcm", "property": "Bader charges", "method": {"name": "r²SCAN+rVV10, with Bader's analysis of the density", "program": "our DFT code", "known_error": "In our tests on over 100 crystals, our DFT code's and VASP's mean charges of an element differed by 0.01 e in the median, and by about 0.3 e at most, in perchlorates, where our DFT code's match a calculation with all the electrons."}, "notes": ["Sites are numbered by element in the order of the structure's list, and are given only where an element's atoms differ by 0.05 e or more.", "A Bader charge is not an oxidation state: in a salt it's usually smaller, and in an alloy it also counts how the atoms share the space.", "Our own script averages the atoms' charges, and gives any maximum of the density on a bond between two like atoms of a non-metal or metalloid to those atoms.", "The values leave out spin–orbit coupling.", "The remaining notes are on the crystal's structure and ground state.", "r²SCAN leaves the 4f electron of trivalent Ce at the Fermi level, which can make an insulator a metal. A partly filled 4f shell has several states in r²SCAN, and a calculation can end in one that is up to 0.1 eV per atom above the lowest.", "r²SCAN+rVV10 can choose the wrong magnetic order, or give one to a crystal that really has none."], "caution": "The crystal's structure or ground state is in some doubt; see the notes after the results.", "structure": {"cell": {"a": 4.612, "b": 16.615, "c": 12.019}, "sites": [["Cs", "4c", 0, 0.2516, 0.25], ["Ce", "4a", 0, 0, 0], ["Hg", "4c", 0, 0.543, 0.25], ["Te", "4c", 0, 0.9343, 0.25], ["Te", "8f", 0, 0.3702, 0.5502]], "relaxed_in": "r²SCAN+rVV10", "starting_structure": "a calculated one from the Open Quantum Materials Database"}, "values": {"mean_charges_e": {"Cs": 0.78, "Ce": 1.71, "Hg": 0.02, "Te": -0.84}, "charges_of_unlike_sites_e": {"Te1": -0.78, "Te2": -0.87}, "mean_basin_volumes_Å3": {"Cs": 39.3, "Ce": 22.5, "Hg": 27.4, "Te": 47.0}}, "ground_state": {"method": "r²SCAN+rVV10", "program": "our DFT code", "energy_above_hull_meV_per_atom": 0, "magnetic_order": "antiferromagnetic"}, "notes_on_the_results": {"notes": ["The remaining notes are on the crystal's structure and ground state.", "Beside the open 4f shell of trivalent Ce, the gap in r²SCAN+rVV10 usually opens at the 4f levels, and one of this size was typically a third of HSE06's in our tests."]}, "run_times": {"this_property": ["Our DFT code, r²SCAN+rVV10 single point with Bader charges (24 atoms, 48 k-points, spin-polarised): 3.9 min on 16 vCPUs (Intel Xeon)."]}}